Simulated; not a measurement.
{"formula": "LaYPt2Ga2", "space_group": "P-3m1", "property": "optical response and colour of a metal", "method": {"name": "r²SCAN", "program": "dft", "known_error": "In our tests on 21 metals, its reflectance near 633 nm missed the measured one by 4 percentage points in the median, but by 19 to 28 in copper, TiN and AuAl₂, and in an earlier test by 38 in VN."}, "notes": ["The spectrum is that of independent particles, without local fields or spin–orbit coupling. The free electrons' damping isn't calculated, but taken as 0.1 eV. The transitions between bands are smeared by 0.1 eV, and their lifetimes, which would smooth peaks and dips, are left out.", "A reflectance is a flat surface's at normal incidence, and the colour is that of its mirror reflection in daylight. They and ε are means over polarisations. The film is free-standing and has that mean ε, and the sunlight is AM1.5G. The sphere is far smaller than the wavelength, and a value for a range is a mean over photon energy. The dip is the lowest clear local minimum from 390 to 750 nm, and its place is only rough.", "r²SCAN misplaces the f levels of La, so the transitions from or to them are unreliable.", "The lowest plasmon is taken as the first energy at which ε₁ rises through zero with an ε₂ under 2, or under 5 if that zero is sharp. The strongest peak of energy loss can lie far higher. Over 8 eV ε₁ often grazes zero, so the plasmon can be many eV wide, and another zero could have counted. Its energy hasn't been tested against measurement."], "structure": {"cell": {"a": 4.456, "c": 7.411}, "sites": [["La", "1a", 0, 0, 0], ["Y", "1b", 0, 0, 0.5], ["Pt", "2d", "1/3", "2/3", 0.2783], ["Ga", "2d", "1/3", "2/3", 0.7213]], "relaxed_in": "r²SCAN", "starting_structure": "a calculated one from the Alexandria database"}, "values": {"unscreened_plasma_energy_of_free_electrons_eV": 4.26, "least_unscreened_plasma_energy_over_polarisations_eV": 4.1, "polarisation_of_plasmon_and_onset": "none, as they are those of the mean ε", "lowest_plasmon_eV": 12.89, "interband_onset_eV": null, "reflectance_percent": {"450 nm": 36, "550 nm": 43, "633 nm": 54, "650 nm": 56}, "permittivity_at_633_nm": {"ε1": -4.5, "ε2": 10}, "dip_in_reflectance": {"wavelength_nm": 450, "reflectance_percent": 36}, "interband_ε2": {"0.5 eV": 80, "0.75 eV": 44, "1 eV": 27, "1.25 eV": 22, "1.5 eV": 18, "2 eV": 9.6, "3 eV": 11, "5 eV": 7.5}, "plasmonic_quality_−ε1/ε2_at_633_nm": 0.44, "colour_CIELAB": {"L*": 73, "a*": 6, "b*": 9, "C*": 11}, "sunlight_absorbed_by_an_opaque_piece_percent": 42, "daylight_through_a_10_nm_film_percent": 44, "width_of_hyperbolic_range_eV": 0.0, "absorption_of_a_small_sphere_in_water_um2_per_um3": {"400 to 700 nm": 23, "700 to 1350 nm": 6.5}, "mean_interband_ε2_from_800_to_2500_nm": 34}, "ground_state": {"method": "r²SCAN", "program": "dft", "energy_above_hull_meV_per_atom": 25, "magnetic_order": "none"}, "notes_on_the_results": {"notes": ["The free electrons' plasma energy is 4.26 eV (4.3 across c and 4.1 along c). The mean ε₁ first rises through zero at 2.34 eV, but with an ε₂ of 8.5 that is too damped to count as a plasmon. The lowest zero that is sharp, or has little loss, is the plasmon at 12.89 eV.", "Up to 8 eV, the mean ε₂ of the transitions between bands has a local peak of 11 at 3.1 eV. It is already over 1 at 0.3 eV, the lowest energy that is looked at, so no onset is given. A clear window, in which it stays under 1 just above the plasmon, is looked for only where the plasmon lies under 5 eV.", "At 633 nm, by axis, ε is −6.5 + 10i across c and −0.67 + 9.9i along c. Depending on the polarisation, it reflects 59% across c and 43% along c, a contrast of 16 points.", "The absorption of a small sphere of it in water has no strong, clear peak between 0.5 and 5 eV, but rises to 55 μm² per μm³ by 5 eV. The sphere's plasmon needs ε₁ near −3.5 and a small ε₂.", "From 3.19 eV to 4.85 eV, ε₁ is negative for one polarisation and positive for another, and that is the widest of several such stretches. But to count as hyperbolic it has to be larger in size than ε₂ in both, and no such range is 0.05 eV wide. Within that stretch it comes nearest at 3.83 eV, where ε is 2.6 + 9.4i across c and −2.6 + 9.6i along c."]}, "run_times": {"this_property": ["r²SCAN single point with independent-particle optics (6 atoms, 576 k-points, 108 bands, k·p interpolation between the k-points): 86 s on 4 vCPUs (AMD EPYC)."]}}